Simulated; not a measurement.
{"formula": "Ba3Sr3ZnIn2", "space_group": "P-62m", "property": "Bader charges", "method": {"name": "r²SCAN, with Bader's analysis of the density", "program": "our DFT code", "known_error": "In our tests on over 100 crystals, our DFT code's and VASP's mean charges of an element differed by 0.01 e in the median, and by about 0.3 e at most, in perchlorates, where our DFT code's match a calculation with all the electrons."}, "notes": ["A Bader charge is not an oxidation state: in a salt it's usually smaller, and in an alloy it also counts how the atoms share the space.", "Our own script averages the atoms' charges, and gives any maximum of the density on a bond between two like atoms of a non-metal or metalloid to those atoms.", "Electrons between the atoms, as in an electride, count as an atom's unless the density has a maximum there.", "The remaining notes are on the crystal's structure and ground state.", "r²SCAN can give a metal moments that are too large, or that the real one lacks, and can choose the wrong order."], "values": {"mean_charges_e": {"Ba": 0.86, "Sr": 1.18, "Zn": -1.87, "In": -2.13}, "mean_basin_volumes_Å3": {"Ba": 37.2, "Sr": 28.1, "Zn": 50.4, "In": 66.8}}, "structure": {"cell": {"a": 9.71, "c": 4.651}, "sites": [["Ba", "3f", 0.2517, 0, 0], ["Sr", "3g", 0.5858, 0, 0.5], ["Zn", "1b", 0, 0, 0.5], ["In", "2c", "1/3", "2/3", 0]], "relaxed_in": "r²SCAN", "starting_structure": "a calculated one from the Alexandria database"}, "ground_state": {"method": "r²SCAN", "program": "our DFT code", "energy_above_hull_meV_per_atom": 100, "magnetic_order": "ferromagnetic"}, "run_times": {"this_property": ["Our DFT code, r²SCAN single point with Bader charges (9 atoms, 300 k-points, spin-polarised): 84 s on 16 vCPUs (Intel Xeon)."]}}